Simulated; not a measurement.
{"formula": "Cs2AgBiCl6", "space_group": "Fm-3m", "property": "each d shell's own U and V, and the gap and moments with them", "method": {"name": "linear response for U and V, starting from the crystal as relaxed in r²SCAN+rVV10", "program": "dft", "settings": {"element": "Ag"}, "run_in": "PBEsol+U+V", "as_run": ["Linear response in the DFT code, in PBEsol, gives this crystal no U. Ag has a full d shell, with every orbital at least 98% filled, and a full shell barely responds to a shift of its levels, so that a U from it would mean nothing."], "in_general": "U, the repulsion within a d shell, and V, that with the ligands' p shells, come from their occupations' response to shifted levels, self-consistently in PBEsol, on the ground state's structure and magnetic order. A U belongs to its functional and orbitals, here the 2+ ions'. Gaps missed measured ones by 0.7 eV on average. A 3d oxide's valence top can be falsely O p, as in LiCoO₂. The DFT code calculates the states, their responses and each U and V. Our own scripts take means, gaps and orbitals' shares from its outputs, and the middle of any V that it gives only as a range."}, "structure": {"cell": {"a": 10.719}, "sites": [["Cs", "8c", 0.25, 0.25, 0.25], ["Ag", "4a", 0, 0, 0], ["Bi", "4b", 0.5, 0.5, 0.5], ["Cl", "24e", 0.2486, 0, 0]], "relaxed_in": "r²SCAN+rVV10", "starting_structure": "a measured one from the Crystallography Open Database"}, "values": {"mean_U_by_linear_response_in_eV": null, "mean_V_to_the_ligands_by_linear_response_in_eV": null, "band_gap_by_PBEsol+U+V_in_eV": null, "largest_moment_of_an_atom_by_PBEsol+U+V_in_μB": null, "d_share_of_the_valence-band_top_by_PBEsol+U+V_in_%": null}, "notes_on_the_results": {"notes": ["Linear response in the DFT code, in PBEsol, gives this crystal no U. Ag has a full d shell, with every orbital at least 98% filled, and a full shell barely responds to a shift of its levels, so that a U from it would mean nothing."]}, "run_times": {"this_calculation": ["PBEsol+U+V ground state (10 atoms, 2×2×2 k-mesh): 4 s on 4 vCPUs (Intel Xeon)."]}}